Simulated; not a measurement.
{"formula": "ZnCoF5", "space_group": "P-1", "property": "band gap", "method": {"name": "HSE06, without phonons or spin–orbit coupling", "program": "dft", "known_error": "In our tests on 44 magnetic insulators of 3d metals, HSE06 missed the measured gap, mostly an edge of absorption, by 0.7 eV on average, and was usually too wide."}, "notes": ["Whether the gap is direct is judged in the zone of the magnetic cell, which is twice as large as the crystal's primitive cell and folds its bands.", "Excitations within a partly filled d shell can absorb light far below this gap.", "The remaining notes are on the crystal's structure and ground state.", "r²SCAN+U can choose the wrong magnetic order, or give one to a crystal that really has none."], "structure": {"cell": {"a": 5.132, "b": 5.308, "c": 7.204, "alpha": 109.78, "beta": 96.46, "gamma": 107.99}, "sites": [["Zn", "2i", 0.4652, 0.2374, 0.7644], ["Co", "1a", 0, 0, 0], ["Co", "1g", 0, 0.5, 0.5], ["F", "2i", 0.1142, 0.8728, 0.7407], ["F", "2i", 0.1798, 0.3608, 0.6521], ["F", "2i", 0.2717, 0.9059, 0.1204], ["F", "2i", 0.292, 0.3539, 0.0372], ["F", "2i", 0.3482, 0.7125, 0.4508]], "relaxed_in": "r²SCAN+U (U = 2.3 eV on Co)", "starting_structure": "a calculated one from the Alexandria database"}, "values": {"band_gap_eV": 3.69, "gap_type": "direct", "least_direct_gap_eV": 3.69, "sizes_of_the_largest_moments_within_atomic_spheres_μB": {"Co": 3.17, "F": 0.14}}, "ground_state": {"method": "r²SCAN+U", "program": "dft", "energy_above_hull_meV_per_atom": 33, "band_gap_eV": 1.95, "magnetic_order": "antiferromagnetic"}, "run_times": {"this_property": ["HSE06 single point with band energies (28 atoms, 24 k-points, bands at 4 k-points, spin-polarised): 75 s on 16 vCPUs (AMD EPYC)."]}}